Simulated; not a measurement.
{"material": "amorphous SiO₂/largely crystalline HfO₂ with an oxide layer of Ac", "family": "dipole layers between amorphous silica and largely crystalline hafnia", "design": {"dopant": "Ac", "codopant": null, "share": 50}, "added_cations_1e14_per_cm2": {"Ac": 7.26}, "method": "Learned potentials made this structure. NEP89 quenched the two films, and PET-MAD relaxed them, and then, with every mass set to 25 u, melted the middle of the stack at 5000 K, held it at 3200 K for 4.5 ps, cooled it to 1400 K in 9 ps and then to 100 K, and relaxed it. r²SCAN at 500 eV (PAW, Γ point, dipole correction) then relaxed it for up to 12 steps, towards 0.12 eV/Å. Atoms tagged 0 stayed where the potentials put them, and those tagged 2 moved as one body. The undoped stacks' and crystalline oxides' values were calculated beforehand in the DFT code, with the same PAW files. A threshold shift is the vacuum step of a blank, which is the same stack with a layer of HfO₂, less this stack's.", "check_against_measurements": "This method missed its check: for six elements, differences between mean shifts were 0.32 V off, where 0.25 was allowed and predicting no change gives 0.44. That supports a large change's direction, and not its size. The other quantities are unchecked. No measured shift was compared for Ac.", "limits": "There is no silicon channel, gate metal or fixed charge, and the layer was put at the interface by hand. The potentials have no explicit long-range electrostatics. PET-MAD's energies favour large dipoles more than r²SCAN's do, so it probably exaggerates differences between layers. The slab's free faces can set its gap. The melt's height is fixed by an assumed volume for each oxide, which the added thickness mostly repeats.", "note": "This is one small glass. Its step scatters from glass to glass by 0.6 to 1.2 V, depending on the layer, so only the mean of many is a prediction. A state's shares are as the DFT code divides it among the atoms, and another division would give other shares.", "zero_of_the_shifts": "The blank only adds HfO₂ to HfO₂, which should shift nothing, yet its vacuum step lies 0.26 ± 0.05 V from that of the stack with no layer, for an unknown cause. So the zero of these shifts is unsure by about that much, and those from the blank were mostly more negative than the measured ones.", "threshold_shift_of_all_cells_V": {"mean": -0.705, "standard_error": 0.076, "cells": 128, "mean_from_the_stack_with_no_layer": -0.44}, "r2SCAN": {"vacuum_step_hafnia_less_silica_eV": -0.294, "slab_gap_eV": 3.857, "highest_filled_state_shares": {"O": 0.92, "Si": 0.02, "Hf": 0.01, "Ac": 0.06}, "lowest_empty_state_shares": {"O": 0.67, "Si": 0.22, "Hf": 0.01, "Ac": 0.11}, "threshold_shift_V": -0.876, "largest_force_left_eV_per_angstrom": 4.401, "dopants": {"Ac": {"effective_coordination_number": 5.92, "oxygen_bond_angstrom": 2.552, "share_of_its_oxygens_on_Si": 0.29, "share_of_its_oxygens_on_Hf": 0.79}}, "Si_O_Si_bridges": 44, "oxygens_on_one_Si": 9, "O_O_bonds": 0}, "structure_from_the_learned_potentials": {"cell_angstrom": [10.5, 10.5, 30.0], "elements": "O O O O O Si Si O O O O O O O Si O O Si O O O Si Si Si Si O O Si O O O Si O Si O O O O O O O Si O O O Si O Si O O Si Si O O Si O Si O O Si Si O O O Si O Si O O Si O Si Hf Hf Hf Hf Hf O O O O Hf O O Hf O Hf Hf Hf O O O O Hf O Hf O O O O O O O O O O O O O O O Hf Hf O Hf O Hf O O O Hf O Hf O O O O Hf O Hf O Hf Hf Hf O O O O O O O O O Hf Ac O O O O O Ac O O Ac Ac Ac O O Ac Ac O Ac O O", "tags": "11101111001111100001111010001011000001101101100001000001001011000110000121212121212221212211122211122221221121121221221211112211111121221221221111111111111111111111", "positions_angstrom": [[2.676, 10.34, 10.459], [2.146, 7.747, 10.462], [2.346, 5.018, 10.049], [6.349, 4.383, 5.764], [6.903, 8.862, 9.414], [2.757, 8.772, 15.5], [2.803, 6.342, 10.98], [1.928, 9.678, 14.396], [3.03, 7.819, 6.116], [0.044, 4.913, 8.495], [10.346, 0.376, 9.831], [4.989, 1.814, 14.721], [7.862, 9.667, 11.813], [6.262, 2.625, 12.618], [5.3, 3.128, 11.485], [4.617, 9.996, 6.285], [5.6, 1.878, 5.77], [1.66, 4.864, 8.551], [2.139, 3.711, 7.519], [4.169, 9.428, 15.9], [7.13, 7.166, 11.376], [6.468, 2.066, 14.111], [2.482, 8.987, 9.469], [7.954, 4.515, 6.028], [5.898, 6.239, 10.704], [3.749, 8.804, 8.465], [10.024, 2.492, 7.45], [2.183, 3.877, 5.898], [7.421, 0.726, 13.877], [4.959, 3.397, 7.844], [5.594, 4.765, 11.472], [10.196, 1.714, 10.691], [3.728, 3.622, 5.468], [8.817, 10.15, 6.165], [9.662, 0.844, 5.433], [1.021, 2.878, 5.302], [1.15, 9.013, 8.463], [4.402, 6.816, 10.921], [6.331, 6.304, 9.147], [2.187, 6.271, 7.956], [7.194, 3.179, 14.977], [8.611, 0.144, 12.884], [5.723, 0.973, 8.243], [9.377, 8.492, 9.984], [1.289, 2.058, 11.073], [6.803, 7.678, 8.315], [1.872, 5.429, 5.489], [10.202, 9.527, 8.947], [5.679, 7.827, 7.146], [3.791, 2.336, 11.712], [5.149, 3.364, 6.216], [10.038, 2.383, 5.822], [9.385, 9.998, 7.666], [8.171, 4.303, 7.644], [5.798, 0.552, 6.661], [5.844, 2.588, 10.104], [9.48, 3.697, 8.392], [8.848, 3.365, 5.282], [3.384, 1.935, 9.219], [4.233, 8.568, 6.951], [7.877, 8.521, 10.686], [9.465, 2.945, 9.886], [7.244, 10.468, 6.281], [8.555, 5.945, 5.512], [9.135, 7.288, 6.231], [2.435, 5.966, 12.49], [4.937, 2.196, 8.85], [8.223, 7.359, 7.59], [0.26, 7.228, 6.409], [1.817, 6.752, 6.444], [8.934, 8.699, 5.43], [2.756, 1.484, 10.626], [1.03, 1.37, 24.282], [4.733, 4.598, 20.619], [3.625, 3.12, 23.197], [2.691, 6.787, 19.312], [8.873, 6.62, 23.173], [3.79, 2.936, 21.118], [2.508, 4.869, 22.901], [6.918, 0.028, 20.361], [7.754, 4.871, 22.889], [10.428, 5.009, 20.661], [4.996, 3.124, 24.67], [7.438, 10.115, 24.707], [6.29, 1.369, 24.293], [4.116, 10.173, 20.844], [3.626, 6.622, 23.194], [10.366, 1.71, 20.361], [8.871, 10.12, 23.172], [2.182, 3.118, 24.718], [1.249, 6.479, 20.818], [10.161, 4.77, 16.284], [5.554, 6.822, 15.712], [6.29, 4.87, 24.29], [10.24, 3.12, 24.648], [1.034, 4.868, 24.283], [3.215, 1.89, 16.705], [1.056, 1.168, 18.891], [1.828, 8.624, 19.66], [5.035, 1.376, 22.711], [5.036, 8.37, 22.71], [7.439, 6.62, 24.704], [2.181, 6.621, 24.71], [0.994, 3.436, 20.075], [7.754, 8.37, 22.886], [10.282, 1.374, 22.692], [9.079, 3.283, 21.058], [9.289, 4.956, 18.969], [10.283, 8.374, 22.694], [3.964, 6.524, 21.025], [6.821, 9.041, 18.277], [6.292, 8.368, 24.288], [9.623, 6.43, 17.431], [7.438, 3.121, 24.706], [1.034, 8.371, 24.281], [1.203, 6.09, 18.125], [3.623, 10.123, 23.193], [4.994, 10.123, 24.665], [6.355, 5.495, 19.602], [2.18, 10.121, 24.714], [5.282, 2.363, 16.884], [9.143, 6.696, 21.098], [5.36, 1.282, 20.643], [4.697, 4.374, 16.458], [10.241, 6.621, 24.648], [4.994, 6.622, 24.67], [3.569, 4.848, 18.975], [0.053, 9.717, 15.641], [8.808, 1.775, 18.978], [5.744, 5.832, 17.487], [6.691, 0.988, 16.651], [7.668, 3.837, 19.51], [8.872, 3.121, 23.174], [0.046, 8.215, 20.565], [2.507, 1.373, 22.898], [10.283, 4.869, 22.696], [6.305, 3.147, 20.752], [2.51, 8.374, 22.9], [5.033, 4.875, 22.71], [9.657, 10.164, 20.689], [10.238, 10.126, 24.647], [7.754, 1.37, 22.895], [9.045, 10.22, 16.905], [8.401, 10.088, 18.881], [1.855, 3.695, 17.706], [10.08, 7.613, 15.799], [1.719, 9.074, 16.761], [9.467, 8.239, 18.854], [9.397, 1.35, 12.074], [2.718, 7.186, 15.088], [2.498, 1.669, 14.455], [4.823, 1.638, 18.735], [2.259, 4.163, 14.847], [0.741, 5.929, 14.39], [4.316, 5.456, 14.335], [5.911, 8.164, 20.388], [9.534, 9.789, 13.864], [0.418, 1.258, 15.594], [8.842, 2.334, 16.464], [6.571, 9.105, 15.999], [6.817, 3.595, 17.742], [2.969, 10.414, 18.452], [7.649, 6.426, 17.247], [4.494, 7.338, 18.407]]}, "structure_after_r2SCAN": {"cell_angstrom": [10.5, 10.5, 30.0], "elements": "O O O O O Si Si O O O O O O O Si O O Si O O O Si Si Si Si O O Si O O O Si O Si O O O O O O O Si O O O Si O Si O O Si Si O O Si O Si O O Si Si O O O Si O Si O O Si O Si Hf Hf Hf Hf Hf O O O O Hf O O Hf O Hf Hf Hf O O O O Hf O Hf O O O O O O O O O O O O O O O Hf Hf O Hf O Hf O O O Hf O Hf O O O O Hf O Hf O Hf Hf Hf O O O O O O O O O Hf Ac O O O O O Ac O O Ac Ac Ac O O Ac Ac O Ac O O", "tags": "11101111001111100001111010001011000001101101100001000001001011000110000121212121212221212211122211122221221121121221221211112211111121221221221111111111111111111111", "positions_angstrom": [[2.687, 10.36, 10.441], [2.206, 7.746, 10.448], [2.359, 5.022, 10.037], [6.349, 4.383, 5.764], [6.916, 8.851, 9.422], [3.093, 9.294, 15.302], [2.884, 6.344, 10.958], [2.1, 10.034, 14.205], [3.03, 7.819, 6.116], [0.044, 4.913, 8.495], [10.334, 0.388, 9.799], [5.37, 3.228, 14.706], [7.976, 9.591, 11.852], [6.358, 2.496, 12.608], [5.43, 3.081, 11.526], [4.617, 9.996, 6.285], [5.6, 1.878, 5.77], [1.66, 4.864, 8.551], [2.139, 3.711, 7.519], [4.491, 10.105, 15.427], [7.174, 7.131, 11.343], [6.863, 2.358, 14.249], [2.486, 9.008, 9.477], [7.954, 4.515, 6.028], [5.96, 6.179, 10.665], [3.749, 8.804, 8.465], [10.024, 2.492, 7.45], [2.183, 3.877, 5.898], [7.255, 0.735, 13.734], [4.959, 3.397, 7.844], [5.708, 4.735, 11.461], [10.198, 1.72, 10.676], [3.728, 3.622, 5.468], [8.817, 10.15, 6.165], [9.662, 0.844, 5.433], [1.021, 2.878, 5.302], [1.15, 9.013, 8.463], [4.472, 6.774, 10.796], [6.397, 6.276, 9.106], [2.187, 6.271, 7.956], [8.25, 3.322, 14.222], [8.575, 0.234, 12.888], [5.723, 0.973, 8.243], [9.389, 8.469, 9.945], [1.288, 2.075, 11.021], [6.803, 7.678, 8.315], [1.872, 5.429, 5.489], [10.202, 9.527, 8.947], [5.679, 7.827, 7.146], [3.849, 2.323, 11.706], [5.149, 3.364, 6.216], [10.038, 2.383, 5.822], [9.385, 9.998, 7.666], [8.171, 4.303, 7.644], [5.798, 0.552, 6.661], [5.916, 2.596, 10.095], [9.48, 3.697, 8.392], [8.848, 3.365, 5.282], [3.422, 1.956, 9.242], [4.233, 8.568, 6.951], [7.912, 8.499, 10.692], [9.467, 2.957, 9.865], [7.244, 10.468, 6.281], [8.555, 5.945, 5.512], [9.135, 7.288, 6.231], [2.596, 6.032, 12.478], [4.967, 2.212, 8.883], [8.223, 7.359, 7.59], [0.26, 7.228, 6.409], [1.817, 6.752, 6.444], [8.934, 8.699, 5.43], [2.769, 1.503, 10.642], [1.656, 2.042, 24.278], [5.303, 5.252, 20.625], [4.251, 3.792, 23.193], [3.138, 7.409, 19.543], [9.499, 7.292, 23.17], [4.376, 3.577, 21.103], [3.134, 5.541, 22.898], [7.478, 0.663, 20.396], [8.38, 5.543, 22.885], [10.984, 5.737, 20.556], [5.622, 3.796, 24.666], [8.064, 10.786, 24.703], [6.916, 2.041, 24.289], [4.687, 10.82, 20.867], [4.252, 7.294, 23.19], [10.913, 2.373, 20.371], [9.497, 10.792, 23.169], [2.808, 3.79, 24.714], [1.814, 7.212, 21.106], [10.541, 5.392, 16.432], [5.895, 7.413, 15.682], [6.916, 5.542, 24.286], [10.866, 3.792, 24.645], [1.66, 5.54, 24.28], [3.712, 2.447, 16.77], [1.609, 1.848, 18.894], [2.29, 9.267, 19.638], [5.661, 2.048, 22.708], [5.662, 9.042, 22.706], [8.065, 7.292, 24.701], [2.807, 7.292, 24.707], [1.514, 4.1, 20.107], [8.38, 9.042, 22.882], [10.908, 2.046, 22.688], [9.642, 3.956, 21.042], [9.58, 5.638, 19.035], [10.909, 9.046, 22.69], [4.565, 7.208, 21.058], [7.243, 9.936, 18.177], [6.918, 9.04, 24.285], [9.94, 7.073, 17.532], [8.064, 3.793, 24.703], [1.66, 9.043, 24.278], [1.363, 6.61, 18.702], [4.249, 10.795, 23.189], [5.62, 10.795, 24.661], [6.797, 6.028, 19.462], [2.806, 10.793, 24.71], [5.711, 3.077, 16.892], [9.687, 7.39, 21.087], [5.929, 1.908, 20.641], [5.091, 5.041, 16.698], [10.867, 7.293, 24.644], [5.62, 7.294, 24.666], [3.997, 5.565, 19.069], [0.407, 10.225, 15.565], [9.332, 2.39, 18.977], [6.036, 6.647, 17.529], [6.957, 1.83, 15.764], [8.209, 4.292, 19.424], [9.498, 3.793, 23.17], [0.55, 8.905, 20.587], [3.133, 2.045, 22.895], [10.909, 5.54, 22.692], [6.86, 3.777, 20.758], [3.136, 9.046, 22.897], [5.659, 5.547, 22.707], [10.21, 10.834, 20.741], [10.864, 10.798, 24.643], [8.38, 2.042, 22.892], [9.433, 10.903, 16.854], [8.925, 10.746, 18.834], [2.332, 4.325, 17.719], [10.517, 8.158, 15.896], [2.191, 9.738, 16.638], [9.896, 8.916, 18.876], [9.35, 1.376, 12.008], [3.038, 7.677, 15.064], [2.997, 2.041, 14.523], [5.521, 2.135, 18.669], [2.602, 4.658, 15.072], [1.016, 6.379, 14.416], [4.639, 5.822, 14.403], [6.508, 8.851, 20.384], [9.53, 10.065, 13.998], [0.846, 1.725, 15.419], [9.378, 2.975, 16.257], [7.034, 9.67, 15.836], [7.453, 4.003, 17.599], [3.5, 10.967, 18.421], [7.978, 7.246, 17.29], [4.882, 8.109, 18.45]]}, "run_times": ["melt and quench of 2 cells with the learned potential PET-MAD, 64 runs (164 atoms): 2,915 to 5,634 s each on 4 vCPUs (AMD EPYC, Intel Xeon).", "r²SCAN relaxation, 128 runs (164 atoms): 361 to 2,056 s each on 16 vCPUs (AMD EPYC, Intel Xeon).", "HSE06 single point, 4 runs (164 atoms): 862 to 1,192 s each on 16 vCPUs (AMD EPYC)."]}